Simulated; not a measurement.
{"formula": "AgHg2GaSe4", "space_group": "I-42m", "property": "relaxed structure and formation energy", "method": {"name": "r²SCAN+rVV10", "program": "dft", "known_error": "On compounds with a large volume per atom in our tests, it missed measured formation enthalpies by 0.06 eV per atom and volumes by 1.7% on average. Its competing phases and elements may have used any of our builds. Put on one zero, their energies agreed within 0.13 meV per atom in nine of ten, but about one magnetic run in fifty ended in another state."}, "notes": ["A learned potential took the relaxation's first steps, and DFT finished it. No distortion of lower symmetry was looked for, except any that an order of spins or orbitals brings, so the crystal may be unstable against one.", "The values with spin–orbit coupling rest on a further run, with no atom moved. All the others leave it out.", "The hull is built from a list of measured and predicted phases of these elements, in the same method. Most of those were relaxed by a learned potential and then loosely by DFT, which in a few left the potential's cell as it was.", "In our tests the cohesive energies of 22 transition metals missed by 0.4 eV per atom on average, and a compound carries its elements' errors in proportion.", "Our list of phases has no other structure of this formula, so none was compared.", "r²SCAN+rVV10 puts Cu's and Ag's filled d levels too high, so such a compound's gap is typically 0.6 to 1.1 eV too narrow, and can close."], "caution": "Some of these results are doubtful; see the notes after them.", "structure": {"cell": {"a": 6.063, "c": 11.613}, "sites": [["Ag", "2a", 0, 0, 0], ["Hg", "4d", 0, 0.5, 0.25], ["Ga", "2b", 0, 0, 0.5], ["Se", "8i", 0.2346, 0.2346, 0.3849]], "relaxed_in": "r²SCAN+rVV10", "before_relaxation": {"source": "a calculated one, made by putting other elements into a structure from the Materials Project or the Crystallography Open Database and relaxing it with the learned potential PET-OMat", "space_group": "I-42m", "cell": {"a": 6.15, "c": 11.931}, "sites": [["Ag", "2a", 0, 0, 0], ["Hg", "4d", 0, 0.5, 0.25], ["Ga", "2b", 0, 0, 0.5], ["Se", "8i", 0.2355, 0.2355, 0.3851]]}}, "values": {"formation_energy_eV_per_atom": -0.37, "energy_above_hull_meV_per_atom": 14, "cohesive_energy_eV_per_atom": 2.68, "band_gap_eV": 0.0, "states_at_fermi_level_per_eV_per_atom": 0.002, "unenhanced_sommerfeld_coefficient_mJ_per_K2_per_mol_of_atoms": 0.004, "density_g_per_cm3": 6.96, "volume_Å3_per_atom": 26.68, "magnetic_order": "none", "formation_energy_with_spin_orbit_eV_per_atom": -0.375, "band_gap_with_spin_orbit_eV": 0.0, "states_at_fermi_level_with_spin_orbit_per_eV_per_atom": 0.0, "dimensions_of_bonding": 3, "is_polar": false, "nearest_neighbours_Å": {"Ga–Se": 2.41, "Ag–Se": 2.64, "Hg–Se": 2.66}, "neighbours": {"Ag": "4 Se at 2.64 Å [AgSe₄ tetrahedron, angles 105 to 119°]", "Hg": "4 Se at 2.66 Å [HgSe₄ tetrahedron]", "Ga": "4 Se at 2.41 Å [GaSe₄ tetrahedron]", "Se": "1 Ga at 2.41 Å, 1 Ag at 2.64 Å and 2 Hg at 2.66 Å"}, "lowest_mixture_of_other_formulas": [{"formula": "HgSe", "space_group": "P3_221", "share_of_atoms": 0.5, "formation_energy_eV_per_atom": -0.254, "structure_is_from": "the Materials Project"}, {"formula": "AgGaSe2", "space_group": "I-42d", "share_of_atoms": 0.5, "formation_energy_eV_per_atom": -0.515, "structure_is_from": "the Materials Project"}], "energy_above_that_mixture_meV_per_atom": 14}, "notes_on_the_results": {"notes": ["The states at the Fermi level are averaged over about 0.1 eV. The mesh of k-points doesn't resolve so few, so they and the Sommerfeld coefficient are only rough.", "Through its 4 Se, Ag shares corners with 8 Hg and 4 Ga. Through its 4 Se, Hg shares corners with 4 Ag, 4 Hg (Hg–Se–Hg 107°) and 4 Ga. Through its 4 Se, Ga shares corners with 4 Ag and 8 Hg.", "The formation energy is relative to fcc Ag, solid Hg, α-Ga and trigonal Se.", "The HgSe in the mixture lies 24 meV per atom below its usual form, which is in space group F-43m (COD 9000047).", "No lower state came from starting with parallel spins.", "Any gap is under 0.05 eV, as the valence and conduction bands touch or nearly do.", "With spin–orbit coupling any gap is at most 0.01 eV."]}, "run_times": {"relaxation_and_ground_state": ["r²SCAN+rVV10 single point, 5 runs (8 atoms): from 11 s (147 k-points, spin-polarised, light settings) to 26 s (432 k-points) on 4 vCPUs (AMD EPYC), summing to 88 s.", "r²SCAN+rVV10 relaxation (8 atoms, 200 k-points, 5 steps): 12 s on 16 vCPUs (AMD EPYC).", "r²SCAN+rVV10 single point with band energies, 2 runs (8 atoms, 200 k-points): 13 s (bands at 112 k-points) and 26 s (bands at 301 k-points) on 16 vCPUs (AMD EPYC).", "r²SCAN+rVV10 single point with band energies (8 atoms, 200 k-points, bands at 3 k-points): 11 s on 4 vCPUs (AMD EPYC).", "r²SCAN+rVV10 single point with density of states (8 atoms, 5×5×5 k-mesh, 10×10×10 k-mesh for the density of states): 12 s on 16 vCPUs (AMD EPYC).", "r²SCAN+rVV10+SOC single point with density of states (8 atoms, 5×5×5 k-mesh, 10×10×10 k-mesh for the density of states): 75 s on 16 vCPUs (AMD EPYC).", "r²SCAN+rVV10+SOC single point with band energies (8 atoms, 5×5×5 k-mesh, bands at 7 k-points): 13 s on 16 vCPUs (AMD EPYC).", "Together these used 47 vCPU-minutes."]}}